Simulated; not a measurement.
{"formula": "Cs2TlAsF6", "space_group": "Fm-3m", "property": "Bader charges", "method": {"name": "r²SCAN, with Bader's analysis of the density", "program": "our DFT code", "known_error": "In our tests on over 100 crystals, our DFT code's and VASP's mean charges of an element differed by 0.01 e in the median, and by about 0.3 e at most, in perchlorates, where our DFT code's match a calculation with all the electrons."}, "notes": ["A Bader charge is not an oxidation state: in a salt it's usually smaller, and in an alloy it also counts how the atoms share the space.", "Our own script averages the atoms' charges, and gives any maximum of the density on a bond between two like atoms of a non-metal or metalloid to those atoms.", "The values leave out spin–orbit coupling.", "The remaining notes are on the crystal's structure and ground state.", "Without spin–orbit coupling, the gap in r²SCAN of a halide of Tl or Pb is typically about 10% too narrow.", "With spin–orbit coupling a gap in r²SCAN is usually too narrow, so it needn't be nearer the real one than the gap without."], "values": {"mean_charges_e": {"Cs": 0.92, "Tl": 0.87, "As": 2.01, "F": -0.79}, "mean_basin_volumes_Å3": {"Cs": 36.5, "Tl": 27.0, "As": 10.8, "F": 16.3}}, "structure": {"cell": {"a": 9.413}, "sites": [["Cs", "8c", 0.25, 0.25, 0.25], ["Tl", "4a", 0, 0, 0], ["As", "4b", 0.5, 0.5, 0.5], ["F", "24e", 0.2817, 0, 0]], "relaxed_in": "r²SCAN", "starting_structure": "a calculated one from the Materials Project"}, "ground_state": {"method": "r²SCAN", "program": "our DFT code", "energy_above_hull_meV_per_atom": 74, "magnetic_order": "none"}, "run_times": {"this_property": ["Our DFT code, r²SCAN single point with Bader charges (10 atoms, 6×6×6 k-mesh): 12 s on 4 vCPUs (Intel Xeon)."]}}